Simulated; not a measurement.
{"formula": "Na3SrB5O10", "space_group": "P-1", "property": "electric field gradients and quadrupole couplings", "method": {"name": "r²SCAN", "program": "dft", "known_error": "In our tests on 74 crystals, 83 quadrupole couplings of various elements lay typically 10% from the measured ones, and within 25% four times in five, though small ones can be far off."}, "notes": ["The gradients are for atoms at rest. Vzz is the tensor's principal value of largest size. A coupling is the size of eQVzz/h, for the isotope's tabulated quadrupole moment Q (Stone, IAEA, INDC(NDS)-0833, 2021). A site's number counts its element's sites in the structure's order.", "The remaining notes are on the crystal's structure and ground state.", "The gap in r²SCAN is typically 20 to 30% too narrow, by our tests."], "caution": "Some of these results are doubtful; see the notes after them.", "structure": {"cell": {"a": 7.265, "b": 7.565, "c": 9.702, "alpha": 80.89, "beta": 70.58, "gamma": 61.78}, "sites": [["Na", "2i", 0.1526, 0.4959, 0.3359], ["Na", "2i", 0.2058, 0.2822, 0.9479], ["Na", "2i", 0.2777, 0.0161, 0.6147], ["Sr", "2i", 0.213, 0.9475, 0.2751], ["B", "2i", 0.139, 0.6763, 0.5802], ["B", "2i", 0.1603, 0.7496, 0.046], ["B", "2i", 0.3032, 0.6261, 0.7865], ["B", "2i", 0.3874, 0.335, 0.636], ["B", "2i", 0.4919, 0.7713, 0.8774], ["O", "2i", 0.0127, 0.7944, 0.4981], ["O", "2i", 0.0212, 0.7781, 0.1799], ["O", "2i", 0.1579, 0.6512, 0.9376], ["O", "2i", 0.1708, 0.7504, 0.6876], ["O", "2i", 0.2341, 0.4675, 0.564], ["O", "2i", 0.3205, 0.8195, 0.0108], ["O", "2i", 0.3348, 0.1995, 0.1427], ["O", "2i", 0.4091, 0.4122, 0.7479], ["O", "2i", 0.4706, 0.6883, 0.7697], ["O", "2i", 0.4945, 0.8573, 0.3959]], "relaxed_in": "r²SCAN", "starting_structure": "a measured one from the Crystallography Open Database"}, "values": {"sites": {"Na1": {"Vzz_1e21_V_per_m2": 1.08, "asymmetry": 0.89, "isotope": "23Na", "quadrupole_coupling_size_MHz": 2.7, "highest_NQR_line_MHz": 1.52}, "Na2": {"Vzz_1e21_V_per_m2": 1.67, "asymmetry": 0.47, "isotope": "23Na", "quadrupole_coupling_size_MHz": 4.2, "highest_NQR_line_MHz": 2.18}, "Na3": {"Vzz_1e21_V_per_m2": 1.13, "asymmetry": 0.08, "isotope": "23Na", "quadrupole_coupling_size_MHz": 2.84, "highest_NQR_line_MHz": 1.42}, "Sr": {"Vzz_1e21_V_per_m2": 4.02, "asymmetry": 0.82, "isotope": "87Sr", "quadrupole_coupling_size_MHz": 29.6, "highest_NQR_line_MHz": 4.65}, "B1": {"Vzz_1e21_V_per_m2": 2.49, "asymmetry": 0.6, "Vzz_axis": "at 89° to its shortest bond (to O)", "isotope": "11B", "quadrupole_coupling_size_MHz": 2.45, "highest_NQR_line_MHz": 1.3}, "B2": {"Vzz_1e21_V_per_m2": 2.49, "asymmetry": 0.65, "Vzz_axis": "at 90° to its shortest bond (to O)", "isotope": "11B", "quadrupole_coupling_size_MHz": 2.44, "highest_NQR_line_MHz": 1.3}, "B3": {"Vzz_1e21_V_per_m2": -0.32, "asymmetry": 0.85, "Vzz_axis": "at 37° to its shortest bond (to O)", "isotope": "11B", "quadrupole_coupling_size_MHz": 0.316, "highest_NQR_line_MHz": 0.176}, "B4": {"Vzz_1e21_V_per_m2": 2.53, "asymmetry": 0.66, "Vzz_axis": "at 90° to its shortest bond (to O)", "isotope": "11B", "quadrupole_coupling_size_MHz": 2.48, "highest_NQR_line_MHz": 1.33}, "B5": {"Vzz_1e21_V_per_m2": 2.51, "asymmetry": 0.64, "Vzz_axis": "at 89° to its shortest bond (to O)", "isotope": "11B", "quadrupole_coupling_size_MHz": 2.46, "highest_NQR_line_MHz": 1.31}, "O1": {"Vzz_1e21_V_per_m2": -6.76, "asymmetry": 0.21, "isotope": "17O", "quadrupole_coupling_size_MHz": 4.18, "highest_NQR_line_MHz": 1.24}, "O2": {"Vzz_1e21_V_per_m2": -5.72, "asymmetry": 0.33, "isotope": "17O", "quadrupole_coupling_size_MHz": 3.54, "highest_NQR_line_MHz": 1.04}, "O3": {"Vzz_1e21_V_per_m2": 8.13, "asymmetry": 0.17, "isotope": "17O", "quadrupole_coupling_size_MHz": 5.03, "highest_NQR_line_MHz": 1.5}, "O4": {"Vzz_1e21_V_per_m2": 8.24, "asymmetry": 0.17, "isotope": "17O", "quadrupole_coupling_size_MHz": 5.1, "highest_NQR_line_MHz": 1.52}, "O5": {"Vzz_1e21_V_per_m2": 7.35, "asymmetry": 0.54, "isotope": "17O", "quadrupole_coupling_size_MHz": 4.55, "highest_NQR_line_MHz": 1.3}, "O6": {"Vzz_1e21_V_per_m2": 7.73, "asymmetry": 0.38, "isotope": "17O", "quadrupole_coupling_size_MHz": 4.79, "highest_NQR_line_MHz": 1.4}, "O7": {"Vzz_1e21_V_per_m2": -6.25, "asymmetry": 0.39, "isotope": "17O", "quadrupole_coupling_size_MHz": 3.87, "highest_NQR_line_MHz": 1.13}, "O8": {"Vzz_1e21_V_per_m2": 7.95, "asymmetry": 0.11, "isotope": "17O", "quadrupole_coupling_size_MHz": 4.92, "highest_NQR_line_MHz": 1.47}, "O9": {"Vzz_1e21_V_per_m2": 8.52, "asymmetry": 0.14, "isotope": "17O", "quadrupole_coupling_size_MHz": 5.27, "highest_NQR_line_MHz": 1.58}, "O10": {"Vzz_1e21_V_per_m2": -6.7, "asymmetry": 0.18, "isotope": "17O", "quadrupole_coupling_size_MHz": 4.15, "highest_NQR_line_MHz": 1.24}}}, "ground_state": {"method": "r²SCAN", "program": "dft", "energy_above_hull_meV_per_atom": 0, "magnetic_order": "none"}, "notes_on_the_results": {"notes": ["By Löwdin's projections, B1's p orbital along the axis of Vzz holds 0.57 electrons, and the two across it 0.63 each on average; B4's p orbital along the axis of Vzz holds 0.56 electrons, and the two across it 0.63 each on average; B5's p orbital along the axis of Vzz holds 0.56 electrons, and the two across it 0.63 each on average. These counts move charge from anions to cations, so they compare only between sites with like neighbours, and to about 0.03 electron. In our tests an imbalance of under 0.2 electron followed the gradient poorly.", "Where the asymmetry is near 1, Vzz's sign and axis say little."]}, "run_times": {"this_property": ["r²SCAN single point with electric field gradients (38 atoms, 100 k-points): 18 s on 16 vCPUs (AMD EPYC).", "r²SCAN single point (38 atoms, 100 k-points): 30 s on 16 vCPUs (AMD EPYC).", "Together these used 13 vCPU-minutes."]}}